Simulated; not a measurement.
{"material": "amorphous Ge₄₁S₅₉", "family": "infrared chalcogenide glasses", "design": {"base": "S", "second": "Ge", "second_percent": 41, "third": null, "third_percent": 0, "fourth": null, "fourth_percent": 0}, "nominal_atomic_percent": {"Ge": 41.0, "S": 59.0}, "method": "One cell of this glass, which learned potentials quenched from the melt and DFT then relaxed. One cell's values scatter about the glass's. The melts were cooled under a load, which was chosen to bring six trial glasses near their measured densities. So fast a quench leaves more disorder than a real glass has, and the composition may really crystallise or unmix. VASP then calculated the cells in r²SCAN+rVV10 at one k-point, without spin. A learned potential proposes how the ions follow a strain or a field, and directions in which it slides are pinned. That can leave one cell's modulus a fifth too high. The moduli are Voigt's averages, an upper bound. Neighbours are counted within 0.4 Å of the sum of their covalent radii but not across four-membered rings, and their means are over the atoms. The mean bond length averages each kind of bond's median. The formation energy is from the elements' crystals and molecules, with no correction. The electrons' responses are plain r²SCAN's. The spectrum is of independent electrons on a finer mesh, with the empty bands raised by HSE06's shift. Tauc's line is fitted where α is 100,000 to 400,000 per cm. The index is at 1550 nm, from that spectrum alone. The index leaves out the defects' absorption, below the Tauc gap or under 0.25 eV in r²SCAN. A nearly gapless cell's index can be a fifth from the others'.", "check_against_measurements": {"summary": "Against measurements on chalcogenide films and glasses, this method's mean error, and its root-mean-square error in a change, were: density 3% low and 4% (32 cases, and 1 with no value); Young's modulus 14% low and 20% (32 cases); index 7% high and 11% (18 cases); dielectric constant κ 4% high and 24% (8 cases, and 2 with no value); Tauc gap 22% low and 29% (27 cases). Over amorphous materials of all sorts, they were 1% high and 2% for 50 bond lengths, and 1% high and 13% for 53 coordination numbers. Between like materials the Tauc gap did no better than predicting no change. There were too few cases to judge dielectric constant κ. No formation energy or thermal conductivity was compared.", "properties": {"density": {"bar": "met", "least_change_taken_as_resolved": "10%"}, "Young's modulus": {"bar": "missed, with an error in a change of 20%, against a bar of 13% and 44% for predicting no change", "least_change_taken_as_resolved": "22%"}, "refractive index": {"bar": "missed, with an error in a change of 11%, against a bar of 3.5% and 22% for predicting no change", "least_change_taken_as_resolved": "13%"}, "mean bond length": {"bar": "missed, with an error in a change of 2.7% among films, against a bar of 2% and 22% for predicting no change", "least_change_taken_as_resolved": "4%"}, "mean coordination number": {"bar": "missed, with an error in a change of 13% (15% among films), against a bar of 10% and 69% for predicting no change", "least_change_taken_as_resolved": "17%"}}, "failed": {"Tauc gap, between like materials": "an error in a change of 29%, against a bar of 9% and 24% for predicting no change"}}, "atoms_in_the_cell": {"Ge": 41, "S": 59}, "density_g_per_cm3": 3.169, "youngs_modulus_gpa": 22.219, "mean_coordination": 2.72, "mean_bond_length_angstrom": 2.291, "formation_energy_ev_per_atom": -0.226, "bulk_modulus_gpa": 18.213, "shear_modulus_gpa": 8.567, "failures": [], "structure_from_the_learned_potential": {"cubic_cell_side_angstrom": 13.617, "positions_angstrom": {"Ge": [[3.614, 5.982, 7.419], [6.16, 2.263, 1.151], [6.201, 5.433, 9.749], [9.047, 9.563, 0.542], [3.47, 0.987, 7.903], [1.853, 1.153, 2.496], [3.563, 2.637, 10.842], [6.671, 4.653, 3.468], [12.466, 7.19, 11.255], [2.332, 9.603, 6.315], [8.977, 13.05, 7.96], [1.201, 6.294, 13.575], [12.31, 12.49, 10.096], [5.027, 9.825, 8.88], [11.71, 7.537, 1.015], [13.335, 4.949, 2.831], [8.847, 3.906, 6.555], [9.749, 1.848, 7.568], [6.343, 7.522, 0.932], [12.542, 11.438, 1.269], [12.678, 10.98, 6.714], [1.752, 12.874, 5.41], [9.582, 7.364, 8.706], [11.898, 3.099, 5.275], [0.524, 1.743, 12.049], [1.833, 9.356, 12.338], [7.153, 7.913, 11.216], [8.756, 2.102, 3.489], [3.275, 7.805, 3.147], [1.085, 4.967, 6.173], [8.182, 12.789, 1.741], [6.373, 1.17, 9.646], [1.941, 12.846, 0.059], [9.587, 10.433, 7.224], [7.808, 5.782, 7.831], [5.786, 8.742, 6.685], [4.123, 5.347, 2.511], [1.915, 11.59, 9.737], [7.823, 8.92, 4.073], [9.974, 1.64, 10.597], [10.232, 13.358, 13.317]], "S": [[6.872, 0.552, 2.913], [3.263, 11.232, 5.175], [0.225, 0.602, 0.679], [3.547, 13.392, 1.398], [3.378, 10.576, 11.39], [8.473, 7.36, 1.408], [11.589, 11.713, 12.621], [13.472, 3.242, 6.808], [3.702, 7.919, 5.538], [11.055, 9.385, 2.068], [10.413, 4.791, 5.218], [10.691, 1.828, 12.688], [1.866, 13.444, 11.567], [6.818, 6.771, 6.065], [3.762, 12.537, 8.613], [5.385, 2.19, 7.936], [11.736, 10.572, 8.75], [6.842, 10.359, 5.564], [2.438, 2.994, 12.685], [10.352, 13.396, 1.951], [4.198, 4.755, 10.48], [5.455, 8.561, 2.724], [1.367, 6.296, 7.881], [6.316, 9.094, 12.923], [7.645, 5.782, 11.515], [0.353, 12.734, 7.161], [2.078, 2.169, 9.202], [4.706, 3.159, 2.918], [2.744, 9.338, 8.476], [11.552, 6.42, 9.377], [10.919, 11.218, 5.437], [10.759, 7.531, 12.618], [0.575, 13.079, 3.59], [5.046, 1.086, 11.409], [0.07, 5.419, 11.888], [7.747, 10.685, 2.256], [8.028, 3.69, 1.81], [3.174, 4.427, 5.724], [0.251, 7.902, 1.15], [1.589, 4.669, 1.488], [8.733, 9.008, 10.064], [9.932, 13.038, 10.167], [0.131, 6.246, 4.561], [10.954, 1.178, 5.768], [1.246, 10.71, 0.551], [0.081, 9.07, 10.964], [11.418, 5.491, 1.821], [0.192, 9.244, 5.846], [12.812, 2.835, 3.251], [6.958, 12.795, 8.99], [7.982, 2.616, 10.289], [11.304, 2.551, 9.121], [7.197, 3.079, 5.179], [8.042, 12.915, 13.128], [5.292, 5.583, 0.535], [2.894, 1.128, 5.746], [2.956, 7.501, 12.936], [10.166, 8.196, 6.754], [5.309, 7.612, 9.982]]}}, "structure_relaxed_by_dft": {"cubic_cell_side_angstrom": 13.664, "positions_angstrom": {"Ge": [[3.508, 6.249, 7.381], [6.156, 2.36, 1.176], [6.425, 4.518, 10.129], [8.748, 9.644, 0.691], [3.482, 1.128, 7.94], [1.906, 1.237, 2.397], [3.515, 2.97, 10.838], [6.643, 4.725, 3.554], [12.429, 7.286, 11.36], [2.438, 9.756, 6.184], [8.891, 12.996, 7.994], [1.119, 6.415, 13.655], [12.426, 12.292, 10.123], [4.868, 9.969, 9.109], [11.627, 7.627, 1.027], [13.281, 5.004, 2.824], [8.913, 3.934, 6.691], [9.833, 1.749, 7.551], [6.125, 7.598, 0.885], [12.313, 11.306, 1.432], [12.809, 11.031, 6.634], [1.808, 13.061, 5.41], [9.512, 7.244, 8.853], [11.931, 3.064, 5.25], [0.613, 1.682, 12.042], [1.87, 9.417, 12.346], [7.004, 7.889, 11.092], [8.889, 2.286, 3.4], [3.112, 7.841, 3.054], [1.019, 5.043, 6.16], [8.151, 12.793, 1.737], [6.452, 1.302, 9.711], [2.014, 12.875, 0.03], [9.672, 10.441, 7.324], [7.679, 5.648, 8.123], [5.947, 8.941, 6.809], [4.016, 5.365, 2.508], [1.897, 11.74, 9.7], [8.694, 8.021, 5.045], [10.163, 1.302, 10.575], [10.312, 13.25, 13.368]], "S": [[7.021, 0.68, 2.9], [3.398, 11.478, 5.203], [0.291, 0.572, 0.633], [3.612, 13.501, 1.375], [3.43, 10.604, 11.279], [8.218, 7.474, 1.537], [11.565, 11.51, 12.766], [13.526, 3.245, 6.77], [3.743, 8.094, 5.388], [10.855, 9.342, 2.206], [10.471, 4.772, 5.264], [10.985, 1.57, 12.645], [2.099, 13.518, 11.595], [6.866, 6.807, 6.279], [3.744, 12.719, 8.587], [5.484, 2.199, 7.897], [12.033, 10.425, 8.672], [7.586, 10.057, 5.706], [2.403, 3.103, 12.726], [10.437, 13.22, 1.96], [4.169, 5.027, 10.331], [5.117, 8.755, 2.497], [1.229, 6.448, 7.825], [6.176, 9.075, 12.826], [7.622, 5.853, 11.639], [0.367, 12.827, 7.13], [2.072, 2.31, 9.214], [4.704, 3.2, 2.994], [2.623, 9.486, 8.38], [11.569, 6.455, 9.484], [10.957, 11.222, 5.468], [10.7, 7.743, 12.676], [0.638, 13.236, 3.581], [5.083, 1.469, 11.442], [13.613, 5.501, 12.017], [7.594, 10.839, 2.429], [7.97, 3.86, 1.812], [3.143, 4.591, 5.74], [0.13, 8.04, 1.152], [1.49, 4.745, 1.484], [8.74, 8.999, 10.092], [10.058, 12.73, 10.125], [0.004, 6.299, 4.559], [10.98, 1.116, 5.671], [1.375, 10.742, 0.483], [0.106, 9.104, 10.982], [11.38, 5.544, 1.778], [0.322, 9.481, 5.534], [12.821, 2.862, 3.196], [6.986, 12.887, 9.251], [8.257, 2.53, 10.333], [11.53, 2.173, 9.075], [7.363, 3.065, 5.17], [8.094, 13.036, 13.16], [5.185, 5.574, 0.541], [2.862, 1.308, 5.786], [2.924, 7.532, 12.976], [10.283, 8.059, 6.864], [5.364, 7.72, 9.617]]}}, "run_times": ["melt and quench on a learned NEP in LAMMPS, and an anneal on PET-MAD-S 1.6, 6 runs (100 atoms): 898 to 923 s each on 4 vCPUs (AMD EPYC).", "r²SCAN+rVV10 relaxation in VASP, 6 runs (100 atoms): 330 to 1,461 s each on 16 vCPUs (AMD EPYC, Intel Xeon).", "r²SCAN response to a field in VASP, 4 runs (100 atoms): 911 to 4,341 s each on 16 vCPUs (AMD EPYC, Intel Xeon).", "r²SCAN+rVV10 force constants in VASP, 4 runs (100 atoms): 446 to 691 s each on 16 vCPUs (AMD EPYC, Intel Xeon).", "r²SCAN+rVV10 elastic constants in VASP, 6 runs (100 atoms): 652 to 1,124 s each on 16 vCPUs (AMD EPYC, Intel Xeon).", "HSE06 levels in VASP, 4 runs (100 atoms): 106 to 166 s each on 16 vCPUs (AMD EPYC, Intel Xeon).", "r²SCAN optical spectrum in VASP, 4 runs (100 atoms): 377 to 471 s each on 16 vCPUs (Intel Xeon)."]}